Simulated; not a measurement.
{"formula": "V3Ru", "space_group": "Immm", "property": "optical response and colour of a metal", "method": {"name": "r²SCAN", "program": "dft", "known_error": "In our tests on 21 metals, its reflectance near 633 nm missed the measured one by 4 percentage points in the median, but by 19 to 28 in copper, TiN and AuAl₂, and in an earlier test by 38 in VN."}, "notes": ["The spectrum is that of independent particles, without local fields or spin–orbit coupling. The free electrons' damping isn't calculated, but taken as 0.1 eV. The transitions between bands are smeared by 0.1 eV, and their lifetimes, which would smooth peaks and dips, are left out.", "A reflectance is a flat surface's at normal incidence, and the colour is that of its mirror reflection in daylight. They and ε are means over polarisations. The film is free-standing and has that mean ε, and the sunlight is AM1.5G. The sphere is far smaller than the wavelength, and a value for a range is a mean over photon energy. The dip is the lowest clear local minimum from 390 to 750 nm, and its place is only rough.", "The lowest plasmon is taken as the first energy at which ε₁ rises through zero with an ε₂ under 2, or under 5 if that zero is sharp. The strongest peak of energy loss can lie far higher. Over 8 eV ε₁ often grazes zero, so the plasmon can be many eV wide, and another zero could have counted. Its energy hasn't been tested against measurement."], "structure": {"cell": {"a": 2.965, "b": 4.184, "c": 8.487}, "sites": [["V", "2a", 0, 0, 0], ["V", "4j", 0.5, 0, 0.2506], ["Ru", "2c", 0.5, 0.5, 0]], "relaxed_in": "r²SCAN", "starting_structure": "a guess, made by putting other elements into another crystal's structure, and relaxing or resizing it with learned potentials"}, "values": {"unscreened_plasma_energy_of_free_electrons_eV": 5.63, "least_unscreened_plasma_energy_over_polarisations_eV": 5.33, "polarisation_of_plasmon_and_onset": "none, as they are those of the mean ε", "lowest_plasmon_eV": 10.54, "interband_onset_eV": null, "reflectance_percent": {"450 nm": 60, "550 nm": 61, "633 nm": 62, "650 nm": 62}, "permittivity_at_633_nm": {"ε1": 1.7, "ε2": 35}, "dip_in_reflectance": {"wavelength_nm": 480, "reflectance_percent": 57}, "interband_ε2": {"0.5 eV": 66, "0.75 eV": 51, "1 eV": 45, "1.25 eV": 40, "1.5 eV": 39, "2 eV": 34, "3 eV": 30, "5 eV": 11}, "colour_CIELAB": {"L*": 82, "a*": 1, "b*": 1, "C*": 2}, "sunlight_absorbed_by_an_opaque_piece_percent": 36, "daylight_through_a_10_nm_film_percent": 13, "width_of_hyperbolic_range_eV": 0.0, "absorption_of_a_small_sphere_in_water_um2_per_um3": {"400 to 700 nm": 8.3, "700 to 1350 nm": 3.5}, "mean_interband_ε2_from_800_to_2500_nm": 47}, "ground_state": {"method": "r²SCAN", "program": "dft", "energy_above_hull_meV_per_atom": 0, "magnetic_order": "none"}, "notes_on_the_results": {"notes": ["The free electrons' plasma energy is 5.63 eV (5.7 along a, 5.8 along b and 5.3 along c). The mean ε₁ first rises through zero at 1.24 eV, but with an ε₂ of 42 that is too damped to count as a plasmon. The lowest zero that is sharp, or has little loss, is the plasmon at 10.54 eV.", "The mean ε₂ of the transitions between bands is already over 1 at 0.3 eV, the lowest energy that is looked at, so no onset is given. A clear window, in which it stays under 1 just above the plasmon, is looked for only where the plasmon lies under 5 eV.", "At 633 nm, by axis, ε is −1.5 + 36i along a, 4.1 + 35i along b and 2.5 + 35i along c. Depending on the polarisation, it reflects 64% along a, 61% along b and 61% along c, a contrast of 3 points.", "The absorption of a small sphere of it in water has no strong, clear peak between 0.5 and 5 eV, but rises to 36 μm² per μm³ by 5 eV. The sphere's plasmon needs ε₁ near −3.5 and a small ε₂.", "From 1.39 eV to 2.42 eV, ε₁ is negative for one polarisation and positive for another, and that is the widest of several such stretches. But to count as hyperbolic it has to be larger in size than ε₂ in both, and no such range is 0.05 eV wide. Within that stretch it comes nearest at 1.60 eV, where ε is −3.6 + 42i along a, 4.6 + 36i along b and 5.7 + 37i along c."]}, "run_times": {"this_property": ["r²SCAN single point with independent-particle optics (4 atoms, 1,125 k-points, 67 bands, k·p interpolation between the k-points): 59 s on 4 vCPUs (AMD EPYC)."]}}